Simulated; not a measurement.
{"formula": "La12Co5Ge", "space_group": "Immm", "property": "magnetic ground state among collinear orders", "method": {"name": "r²SCAN", "program": "dft", "known_error": "On metals of V to Ni other than oxides and halides in our tests, it told rightly whether a magnet has a net moment or is an antiferromagnet in 82 of 96, made strong magnets' net moments 14% too large on average, and gave moments to 13 of 22 that have no magnetic order. Its competing phases and elements may have used any of our builds. Put on one zero, their energies agreed within 0.13 meV per atom in nine of ten, but about one magnetic run in fifty ended in another state."}, "notes": ["The moments are spins alone, and a site's is that within a sphere whose radius is about 0.4 of its atom's shortest bond.", "A label such as La1 counts that element's sites, in the structure's order.", "r²SCAN puts the magnetic metals Cr, Fe and Co too low in energy beside many of their compounds, so one that has been made can seem unstable, most of all where that element is among its competing phases.", "Plain r²SCAN's moments in the antiferromagnetic metals that we tested were about right where the measured ones are large, but 1 to 2 μB too high where those are about 2 μB or less. Plain r²SCAN also gives moments, small or large, to many metals that have no magnetic order."], "caution": "Some of these results are doubtful; see the notes after them.", "structure": {"cell": {"a": 9.502, "b": 10.053, "c": 10.357}, "sites": [["La", "8l", 0, 0.1893, 0.2151], ["La", "8m", 0.3141, 0, 0.3338], ["La", "8n", 0.3038, 0.1719, 0], ["Co", "2a", 0, 0, 0], ["Co", "4g", 0, 0.3062, 0], ["Co", "4j", 0.5, 0, 0.1461], ["Ge", "2c", 0.5, 0.5, 0]], "relaxed_in": "r²SCAN", "starting_structure": "a calculated one from the Alexandria database"}, "values": {"magnetic_order": "antiferromagnetic", "kind_of_order_is_decided_in_this_method": true, "net_moment_μB_per_formula_unit": 0.0, "site_moments_μB": {"La1": [0.08, -0.08], "Co1": [1.55, -1.55], "Co2": [0.64, -0.64], "Co3": [0.04, -0.04]}, "list_of_orders": [{"order": "the ground state's order (spins opposed in none of the Co2–Co2 pairs at 3.76 Å and all at 7.15 Å)", "energy_meV_per_magnetic_atom": -2.0}, {"order": "spins opposed in none of the Co2–Co2 pairs at 3.76 Å and half at 7.15 Å", "energy_meV_per_magnetic_atom": -0.8}, {"order": "parallel spins on Co1 and Co2 with Co3 opposed", "energy_meV_per_magnetic_atom": 0}, {"order": "spins opposed in all of the Co2–Co2 pairs at 3.76 Å and half at 7.15 Å", "energy_meV_per_magnetic_atom": 22}]}, "ground_state": {"method": "r²SCAN", "program": "dft", "energy_above_hull_meV_per_atom": 67}, "notes_on_the_results": {"notes": ["By their coarse meshes of k-points, the list's energies can be several meV off.", "The crystal's relaxation moved far from the starting structure.", "Spins are parallel out to 6.97 Å, and opposed in all of the Co2–Co2 pairs at 7.12 Å and in all of the Co1–Co2 pairs at 7.29 Å. The spins form alternating (001) layers, 5.2 Å apart.", "This is the lowest state found from 24 collinear starts. The list's distances and energies, per magnetic atom, are from rougher runs with fewer k-points, on the structure relaxed from parallel spins. With the two compared states relaxed and with the full k-points, this state lies 5.8 meV per magnetic atom below the state whose large Co spins are parallel. The list leaves out further states, from +28 up. The atoms that count as magnetic here are 3/5 of the Co."]}}